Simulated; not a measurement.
{"formula": "Ba3Ni3Ga8", "space_group": "Immm", "property": "electric field gradients and quadrupole couplings", "method": {"name": "r²SCAN", "program": "dft", "known_error": "In our tests on 74 crystals, 83 quadrupole couplings of various elements lay typically 10% from the measured ones, and within 25% four times in five, though small ones can be far off."}, "notes": ["The gradients are for atoms at rest. Vzz is the tensor's principal value of largest size. A coupling is the size of eQVzz/h, for the isotope's tabulated quadrupole moment Q (Stone, IAEA, INDC(NDS)-0833, 2021). A site's number counts its element's sites in the structure's order."], "caution": "Some of these results are doubtful; see the notes after them.", "values": {"sites": {"Ba1": {"Vzz_1e21_V_per_m2": -13.0, "asymmetry": 0.97, "isotope": "137Ba", "quadrupole_coupling_size_MHz": 74.1, "highest_NQR_line_MHz": 42.5}, "Ba2": {"Vzz_1e21_V_per_m2": 13.8, "asymmetry": 0.4, "isotope": "137Ba", "quadrupole_coupling_size_MHz": 78.5, "highest_NQR_line_MHz": 40.3}, "Ni1": {"Vzz_1e21_V_per_m2": null}, "Ni2": {"Vzz_1e21_V_per_m2": null}, "Ga1": {"Vzz_1e21_V_per_m2": -3.71, "asymmetry": 0.12, "Vzz_axis": "along a", "isotope": "69Ga", "quadrupole_coupling_size_MHz": 15.3, "highest_NQR_line_MHz": 7.68}, "Ga2": {"Vzz_1e21_V_per_m2": -9.85, "asymmetry": 0.2, "Vzz_axis": "towards a neighbouring Ni", "isotope": "69Ga", "quadrupole_coupling_size_MHz": 40.7, "highest_NQR_line_MHz": 20.5}}}, "structure": {"cell": {"a": 4.286, "b": 11.422, "c": 12.202}, "sites": [["Ba", "2a", 0, 0, 0], ["Ba", "4i", 0, 0, 0.3099], ["Ni", "2d", 0.5, 0, 0.5], ["Ni", "4h", 0, 0.2315, 0.5], ["Ga", "8l", 0, 0.302, 0.1048], ["Ga", "8l", 0, 0.3193, 0.3246]], "relaxed_in": "r²SCAN", "starting_structure": "a guess, made by putting other elements into a known structure and scaling its cell"}, "ground_state": {"method": "r²SCAN", "program": "dft", "energy_above_hull_meV_per_atom": 140, "magnetic_order": "none"}, "notes_on_the_results": {"notes": ["In 10²¹ V/m², Vzz comes out as −0.53 (asymmetry 0.19) at Ni1 and +0.07 (asymmetry 0.14) at Ni2. That isn't given as a value, since it changes much with the k-points.", "By Löwdin's projections, Ga1's p orbital along the axis of Vzz holds 0.81 electrons, and the two across it 0.75 each on average; Ga2's p orbital along the axis of Vzz holds 0.79 electrons, and the two across it 0.63 each on average. These counts move charge from anions to cations, so they compare only between sites with like neighbours, and to about 0.03 electron. In our tests an imbalance of under 0.2 electron followed the gradient poorly.", "At Ba1 and Ba2, a coarser mesh of k-points may change the gradient by up to a quarter, or by 0.04 × 10²¹ V/m² where it is small.", "Where the asymmetry is near 1, Vzz's sign and axis say little.", "The remaining notes are on the crystal's structure and ground state.", "The crystal's relaxation moved far from the starting structure."]}, "run_times": {"this_property": ["r²SCAN single point with electric field gradients, 2 runs (14 atoms): 24 s (288 k-points) and 71 s (640 k-points) on 16 vCPUs (Intel Xeon).", "r²SCAN single point (14 atoms, 288 k-points): 26 s on 16 vCPUs (Intel Xeon).", "Together these used 32 vCPU-minutes."]}}